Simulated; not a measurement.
{"formula": "MoCrC", "space_group": "P2_1/c", "property": "altermagnetism and spin splitting", "method": {"name": "r²SCAN", "program": "dft", "known_error": "Its classing of a given order agreed with a second analysis for all 137 antiferromagnets in our tests, so it is as sure as the calculated order and structure."}, "notes": ["The remaining notes are on the crystal's structure and ground state.", "r²SCAN puts the magnetic metals Cr, Fe and Co too low in energy beside many of their compounds, so one that has been made can seem unstable, most of all where that element is among its competing phases.", "r²SCAN can give a metal moments that are too large, or that the real one lacks, and can choose the wrong order."], "structure": {"cell": {"a": 4.638, "b": 5.109, "c": 7.344, "beta": 127.35}, "sites": [["Mo", "4e", 0.1201, 0.0777, 0.3819], ["Cr", "4e", 0.3677, 0.5747, 0.6175], ["C", "4e", 0.3796, 0.7511, 0.3731]], "relaxed_in": "r²SCAN", "starting_structure": "a calculated one from the Alexandria database"}, "values": {"is_altermagnet": false, "largest_spin_moment_within_a_sphere_μB": 1.87, "best_other_order_less_best_altermagnet_meV_per_magnetic_atom": -8.4}, "ground_state": {"method": "r²SCAN", "program": "dft", "energy_above_hull_meV_per_atom": 66, "magnetic_order": "antiferromagnetic"}, "notes_on_the_results": {"notes": ["In the calculated order, spins are opposed in all of the Cr–Cr pairs at 2.76 Å and in all at 2.84 Å. The real crystal's pattern can be another.", "It isn't an altermagnet, since an inversion takes one spin's atoms to the other's, which makes the two spins' bands the same at every k-point. Of the orders that were searched, the best altermagnet lies 8.4 meV per Cr higher."]}}